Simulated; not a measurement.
{"material": "amorphous Ge₃₂S₃₈Te₁₈Se₁₂", "nominal_atomic_percent": {"Ge": 32.0, "S": 38.0, "Se": 12.0, "Te": 18.0}, "how_its_cells_were_made": "A learned potential (a NEP) cooled 6 melts of about 100 atoms (starting temperature 1200 K) at 0.7 K/ps, under 0.3 GPa, and another, PET-MAD, annealed them. VASP, in r²SCAN+rVV10 without spin, then relaxed each glass's atoms and volume at 0 K. The melts were cooled under a load, which was chosen to bring six trial glasses near their measured densities. So fast a quench leaves more disorder than a real glass has, and the composition may really crystallise or unmix.", "cell": "Number 1 of 6. One cell's values scatter about the glass's.", "atoms_in_the_cell": {"Ge": 32, "S": 38, "Se": 12, "Te": 18}, "structure": {"method": "A learned potential's quench, last relaxed in r²SCAN+rVV10 by our DFT code.", "cubic_cell_side_angstrom": 14.359, "positions_angstrom": {"Ge": [[7.17, 10.84, 0.28], [13.57, 9.24, 3.75], [13.88, 11.0, 0.85], [3.34, 0.41, 5.62], [12.66, 0.88, 13.71], [8.92, 0.3, 6.61], [6.29, 7.45, 13.84], [6.57, 1.56, 4.44], [6.26, 12.9, 11.93], [10.77, 12.14, 0.2], [10.13, 2.7, 8.66], [11.9, 6.81, 1.6], [2.62, 1.51, 10.33], [13.22, 6.02, 4.98], [12.85, 9.37, 13.74], [11.0, 8.0, 7.75], [4.49, 6.4, 10.93], [13.68, 1.72, 2.14], [0.92, 2.83, 5.44], [6.95, 3.43, 1.14], [4.23, 13.8, 8.96], [13.69, 10.21, 7.15], [2.76, 5.53, 13.36], [0.78, 2.87, 12.12], [4.82, 11.29, 0.7], [10.58, 11.66, 8.12], [6.84, 4.77, 4.74], [10.28, 5.2, 10.25], [3.32, 9.59, 12.04], [8.88, 14.1, 9.98], [4.49, 5.03, 1.96], [9.32, 5.24, 13.68]], "S": [[4.72, 13.47, 6.81], [13.07, 7.18, 14.1], [7.9, 2.23, 2.75], [11.31, 13.66, 12.95], [11.78, 4.18, 8.92], [2.43, 7.15, 11.79], [4.59, 4.67, 12.39], [13.21, 8.19, 8.01], [6.64, 5.61, 1.56], [2.98, 6.37, 1.03], [10.77, 0.89, 9.83], [9.84, 5.98, 1.4], [0.13, 0.34, 0.55], [7.76, 14.08, 4.84], [0.37, 7.69, 4.83], [7.8, 8.82, 0.77], [10.47, 13.08, 6.41], [9.82, 9.8, 7.13], [10.02, 2.26, 6.48], [12.28, 12.19, 1.85], [7.55, 0.36, 8.33], [4.74, 1.5, 9.69], [14.35, 4.6, 6.4], [11.63, 8.72, 2.74], [0.81, 10.12, 2.45], [8.06, 6.54, 12.48], [6.43, 2.89, 6.16], [7.44, 11.07, 12.39], [2.41, 1.43, 12.54], [13.23, 1.8, 11.76], [8.41, 3.16, 13.88], [5.36, 12.16, 9.97], [9.36, 11.93, 9.96], [2.73, 2.31, 6.66], [3.61, 9.56, 0.03], [7.68, 0.26, 11.78], [0.82, 4.42, 13.69], [12.78, 10.78, 5.18]], "Se": [[1.38, 3.48, 9.9], [4.42, 5.45, 8.76], [4.45, 0.87, 3.59], [1.89, 13.82, 9.35], [10.65, 10.1, 13.32], [9.99, 7.52, 9.86], [8.35, 3.94, 9.61], [11.18, 4.65, 12.36], [13.09, 5.13, 2.79], [11.83, 2.53, 0.86], [12.85, 11.78, 8.71], [4.64, 2.9, 0.87]], "Te": [[8.6, 12.66, 1.46], [1.88, 10.62, 7.24], [7.36, 6.74, 6.56], [0.22, 9.87, 11.81], [4.57, 7.64, 7.47], [10.7, 6.35, 5.76], [4.59, 11.54, 3.29], [4.13, 5.4, 4.46], [4.64, 13.58, 13.81], [12.05, 0.97, 3.96], [4.64, 8.72, 3.73], [1.47, 2.91, 2.93], [7.33, 8.3, 4.22], [2.11, 8.36, 8.77], [1.32, 13.29, 4.8], [0.73, 12.19, 13.24], [5.87, 8.55, 11.14], [13.8, 0.63, 6.04]]}}, "density": {"method": "The volume that VASP's r²SCAN+rVV10 gave after the learned potential's quench.", "known_error": "It was about 4% under the measured density in 32 chalcogenide glasses and films.", "g_per_cm3": 3.81}, "thermal_conductivity": {"method": "Calculated by the harmonic theory of Allen and Feldman, in r²SCAN+rVV10 without spin, by our plane-wave PAW DFT code. That relaxed the cell's atoms again at its volume, to 0.003 eV/Å, and found its force constants by perturbation theory, at 300 eV and Γ. They were interpolated to 4×4×4 wavevectors, with the long-ranged forces of the Born charges. A mode's diffusivity sums its couplings to the others by the heat flux, and we gave that sum's delta function a Gaussian's standard deviation of 0.49 meV, which is four spacings of the lower half of the modes. The modes have Bose–Einstein statistics, and the structure is frozen at every temperature. Anharmonicity, the long free paths of sound waves, any electrons' heat and a film's interfaces are left out.", "known_error": "It usually reads low, and it failed its check on changes. For about 35 chalcogenide glasses and films at room temperature, it gave a median of about 0.75 of the measured value, and 0.6 to 1.15 for eight in ten. Most bulk selenides read about 0.7, as did Ge₂Sb₂Te₅, the best-measured film, while one laboratory's films and two Te-rich glasses mostly read high. It followed the changes among bulk Ge–Ga–Se glasses, but among like tellurides it did worse than assuming none. Other temperatures are unchecked, and many such glasses soften or crystallise below 600 K.", "at_300_k_w_per_m_k": 0.153, "along_x_y_and_z_at_300_k_w_per_m_k": [0.131, 0.168, 0.159], "by_temperature_w_per_m_k": {"100 K": 0.131, "150 K": 0.142, "200 K": 0.148, "250 K": 0.151, "300 K": 0.153, "400 K": 0.155, "500 K": 0.156, "600 K": 0.157}}, "dielectric_response": {"method": "Perturbation theory in r²SCAN+rVV10 by our DFT code, on one shifted k-point, with the ions' part from the harmonic modes at Γ. One soft mode can dominate that part in a cell.", "known_error": "These weren't checked against measurements, and defect levels in a quenched cell's gap can inflate them. In 99 chalcogenide cells the electronic constant was a median 6% above that of a method in VASP, and the static one 9%. In this cell, the program warned that the k-points may be too few for this response.", "electronic_dielectric_constant": 6.89, "static_dielectric_constant": 11.4, "mean_born_charges_e": {"Ge": 2.48, "S": -1.57, "Se": -1.23, "Te": -0.28}}, "run_times": ["r²SCAN+rVV10 relaxation, perturbation theory with a field and Allen–Feldman sums in our DFT code (100 atoms): 764 s on 16 vCPUs (AMD EPYC)."]}